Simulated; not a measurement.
{"title": "NH₃(g) → NH₂* + H*, at two bonded surface atoms (bare Ga and bare N) on GaN(10-10), strained by −3.0% in its plane", "sort": "dissociative adsorption", "process": "epitaxy on GaN from the vapour, or its doping, pretreatment or contamination", "equation": "NH₃(g) → NH₂* + H*", "surface": "GaN(10-10), strained by −3.0% in its plane: the unreconstructed m-plane. It is clean. The site is two bonded surface atoms (Ga and N), which are bare. In the equation, * marks a group on the surface.", "molecules": ["ammonia"], "series": [{"series": "dissociative adsorption, as the strain changes (reaction: NH₃(g) → NH₂* + H*; crystal: GaN; face: (10-10); cover of the other sites: none; at two bonded surface atoms (bare Ga and bare N))", "what_changes": "the strain", "here": "strained by −3.0% in its plane"}, {"series": "dissociative adsorption, as the reaction changes (crystal: GaN; face: (10-10); cover of the other sites: none; strain: strained by −3.0% in its plane; at two bonded surface atoms (bare Ga and bare N))", "what_changes": "the reaction", "here": "NH₃(g) → NH₂* + H*"}], "method": {"slab": "The slab has 6 atomic layers, and was built, before its strain, at the bulk's r²SCAN+rVV10 lattice constants. Its lowest two layers are held, as is the underside's ending of H. The top's reconstruction and cover were chosen, and weren't tested against others. For this record DFT relaxed all but the 48 held atoms of the slab's 112 (Ga₄₈N₄₈H₁₆), in a periodic cell of 12.33 by 10.04 Å at 90° (1.24 nm²) that is 22.5 Å high.", "dft": "Plane-wave PAW DFT in our DFT code, with a cutoff of 510 eV (around which the plane waves fade out), a 2×2 mesh of k-points shifted from Γ by 0.5 and 0.5 of a step, Gaussian smearing of 0.02 eV and a dipole correction. Each gas is one molecule in a box, at the same cutoff. Structures were converged on r²SCAN+rVV10's own forces, to 0.03 eV/Å unless a doubt says otherwise, by our optimiser, in which a learned potential only chooses the next point. Each energy is then a single point with a search for lower electronic states, magnetic ones included. The values in HSE06-D3(BJ), rev-vdW-DF2, RPBE and ωB97M-V are such single points on r²SCAN+rVV10's structures, and not those methods' own minima or saddles. RPBE has no dispersion term, so can put a state that dispersion binds, as it does a large adsorbed molecule, far too high.", "search": "Paths were searched with the potential PET-MAD (PET-MAD-S 1.6, learned from r²SCAN without spin), with D3(BJ) added. From 2 choices of reacting atoms it relaxed 100 poses with the bonds half made, tried to climb from 11 of them to saddles, and drove the bonds from 10 other starts, and found 12 paths, repeats included. The choices were of these sorts: NH₂ goes to the Ga atom and H to the N atom; NH₂ goes to the N atom and H to the Ga atom. One of the lowest paths was then tried in DFT. Each saddle has a negative curvature in DFT, and was followed down on both sides. A lower path, or another reaction altogether, may exist. Any barrier between the gas and the path's start wasn't searched for in DFT.", "zero_point_terms": "They are harmonic, from the vibrations of 10 atoms at and around the reacting bonds, with all the others held. Each is for r²SCAN+rVV10's own states, and needn't suit a method whose value is between others.", "warnings": "The optimiser's points go through the program's interface for dynamics, which can warn of a trajectory's energy whenever the search jumps to an unrelated structure. A real change of electronic state at a given structure shows against its single point, and is then listed as a doubt."}, "known_errors": ["This sort of step missed our check against measurements. Against 3 measured activation energies of hydrides' and HCl's sticking on Si(001) and Ge(001), with zero-point terms added and the lowest of our mechanisms for each, r²SCAN+rVV10 was off by 0.33 eV on average (98% of their mean size), and too low in each. On the same structures the error was 0.26 eV (77%) in HSE06-D3(BJ), 0.21 eV (62%) in rev-vdW-DF2, 0.19 eV (57%) in RPBE. An apparent activation energy of sticking is only a rough measure of the saddle's energy from the gas.", "In 94 random steps of this kind, a second search with two to four times the tries found a path more than 0.1 eV lower, or one with no barrier, in 6, where barriers averaged 1.0 eV. Six slower ones hadn't ended, and neither search can find a mechanism that wasn't among its routes.", "On our structures, mostly of non-metals, VASP's single points repeated 133 of r²SCAN+rVV10's barriers to 0.008 eV on average (1% of their mean size), and 159 reaction energies to 0.012 eV (1%). A finer k-mesh moved such values by under 0.01 eV on average (under 1%), and by 0.17 eV at most.", "Energies are electronic ones, extrapolated to no smearing, with no zero-point, thermal or entropy terms and no spin–orbit coupling. They hold for this slab and coverage, and the slab's size wasn't varied for this case."], "reacting_bonds": {"site_and_mechanism": "NH₂ goes to the Ga atom and H to the N atom", "bonds_to_form": ["N113–Ga2", "H114–N6"], "bonds_to_break": ["N113–H114"]}, "outcome": "One saddle was found on the path.", "values": [{"quantity": "barrier", "definition": "The energy of the saddle less that of the adsorbed complex. The path itself starts 0.13 eV above the latter, and no barrier between those two was calculated.", "eV": {"r²SCAN+rVV10": 0.93, "HSE06-D3(BJ)": 0.92, "rev-vdW-DF2": 0.92, "RPBE": 0.88, "ωB97M-V": 1.0}, "agreement": "The slab's 4 methods with dispersion span 0.08 eV, or 9% of r²SCAN+rVV10's value.", "zero_point_term_to_add_eV": {"r²SCAN+rVV10": -0.14}}, {"quantity": "saddle's energy from the gas", "definition": "The energy of the saddle less that of the reactants apart. It's negative where the saddle lies below the gas's level.", "eV": {"r²SCAN+rVV10": -0.83, "HSE06-D3(BJ)": -0.82, "rev-vdW-DF2": -0.69, "RPBE": -0.23, "ωB97M-V": -0.72}, "agreement": "The slab's 4 methods with dispersion agree on the sign, and span 0.14 eV, or 17% of r²SCAN+rVV10's value. RPBE, without dispersion, has the same sign as r²SCAN+rVV10.", "zero_point_term_to_add_eV": {"r²SCAN+rVV10": -0.03}}, {"quantity": "reverse barrier", "definition": "The energy of the saddle less that of the path's end.", "eV": {"r²SCAN+rVV10": 1.7, "HSE06-D3(BJ)": 1.69, "rev-vdW-DF2": 1.65, "RPBE": 1.61, "ωB97M-V": 1.86}, "agreement": "The slab's 4 methods with dispersion span 0.21 eV, or 12% of r²SCAN+rVV10's value.", "zero_point_term_to_add_eV": {"r²SCAN+rVV10": -0.14}}, {"quantity": "adsorption energy", "definition": "The energy of the adsorbed complex less that of the reactants apart. It's negative where the gas binds, before it reacts. Only places near the reacting sites were searched.", "eV": {"r²SCAN+rVV10": -1.76, "HSE06-D3(BJ)": -1.75, "rev-vdW-DF2": -1.6, "RPBE": -1.11, "ωB97M-V": -1.72}, "agreement": "The slab's 4 methods with dispersion agree on the sign, and span 0.16 eV, or 9% of r²SCAN+rVV10's value. RPBE, without dispersion, has the same sign as r²SCAN+rVV10.", "zero_point_term_to_add_eV": {"r²SCAN+rVV10": 0.11}}, {"quantity": "reaction energy", "definition": "The energy of the path's end less that of the reactants apart. It's negative where the step releases energy. The product is the minimum in which this path ends, and may not be the lowest.", "eV": {"r²SCAN+rVV10": -2.53, "HSE06-D3(BJ)": -2.52, "rev-vdW-DF2": -2.33, "RPBE": -1.84, "ωB97M-V": -2.57}, "agreement": "The slab's 4 methods with dispersion agree on the sign, and span 0.24 eV, or 9% of r²SCAN+rVV10's value. RPBE, without dispersion, has the same sign as r²SCAN+rVV10.", "zero_point_term_to_add_eV": {"r²SCAN+rVV10": 0.12}}], "rate_constants": {"about": "log₁₀ of rates in s⁻¹ over one saddle at one site, by harmonic transition-state theory. Each takes its method's energies, and r²SCAN+rVV10's quantum vibrations of the atoms that the zero-point terms cover, with those under 50 cm⁻¹ raised to that. The spread is that of the methods with dispersion. It isn't the whole error, since tunnelling, other paths, anharmonic motion and the other atoms' entropy are left out. None is given where a barrier is too low for the theory, or from a molecule that the method binds by under 3kT. They haven't been checked against measurements, and aren't rates of growth or etching.", "tables": [{"of": "From the adsorbed complex over the saddle. The molecule can desorb instead, so this doesn't rank gases by how readily they react.", "rates": [{"celsius": 700, "log10_per_second": {"r²SCAN+rVV10": 9.0, "HSE06-D3(BJ)": 9.1, "rev-vdW-DF2": 9.1, "RPBE": 9.3, "ωB97M-V": 8.7}, "spread_in_decades": 0.4}, {"celsius": 900, "log10_per_second": {"r²SCAN+rVV10": 9.8, "HSE06-D3(BJ)": 9.8, "rev-vdW-DF2": 9.9, "RPBE": 10.0, "ωB97M-V": 9.5}, "spread_in_decades": 0.4}, {"celsius": 1100, "log10_per_second": {"r²SCAN+rVV10": 10.3, "HSE06-D3(BJ)": 10.4, "rev-vdW-DF2": 10.4, "RPBE": 10.5, "ωB97M-V": 10.1}, "spread_in_decades": 0.3}]}, {"of": "Backwards from the path's end over the saddle.", "rates": [{"celsius": 700, "log10_per_second": {"r²SCAN+rVV10": 5.5, "HSE06-D3(BJ)": 5.6, "rev-vdW-DF2": 5.8, "RPBE": 6.0, "ωB97M-V": 4.7}, "spread_in_decades": 1.1}, {"celsius": 900, "log10_per_second": {"r²SCAN+rVV10": 7.0, "HSE06-D3(BJ)": 7.0, "rev-vdW-DF2": 7.2, "RPBE": 7.4, "ωB97M-V": 6.3}, "spread_in_decades": 0.9}, {"celsius": 1100, "log10_per_second": {"r²SCAN+rVV10": 8.0, "HSE06-D3(BJ)": 8.0, "rev-vdW-DF2": 8.2, "RPBE": 8.3, "ωB97M-V": 7.4}, "spread_in_decades": 0.8}]}]}, "states": {"about": "All of these are r²SCAN+rVV10's, unless a key names another method. An atom's number is its place in the cell, and a bonded neighbour is any atom within about 1.3 times the sum of the covalent radii, which at a saddle can be a mere contact. Energies count from the surface before the step, with any arriving gas far away. An imaginary wavenumber is from DFT's curvature along a direction that the optimiser's model gave, so its size is a lower limit. Stiff vibrations are the harmonic ones above 1300 cm⁻¹, of the atoms around the reacting bonds alone. A slab's gap and edges are those of the whole thin slab at its k-points, surface states and underside included, so they aren't the material's own. Those points omit Γ, so they can overstate even the slab's gap, and serve only to compare states. Where a molecule has no bound empty level, its LUMO is a state of its box. The dipole is the whole cell's, and is positive where its positive end is on top.", "in_order": [{"state": "the surface before the step", "is": "a minimum", "bonded_neighbours_Å": {"Ga2": "N6 1.80, N22 1.87, N23 1.88", "N6": "Ga2 1.80, Ga26 1.87, Ga27 1.87"}, "bader_charges_e": {"Ga2": 1.56, "N6": -1.58}, "gap_eV": {"r²SCAN+rVV10": 2.66, "HSE06-D3(BJ)": 3.51}, "band_edges_from_the_vacuum_eV": {"r²SCAN+rVV10": {"highest_filled": -5.97, "lowest_empty": -3.3}, "HSE06-D3(BJ)": {"highest_filled": -6.39, "lowest_empty": -2.88}}, "dipole_e_Å": 0.1}, {"state": "the arriving gas", "is": "a molecule of NH₃", "lengths_Å": {"N113–H114": 1.01}, "stiff_vibrations_per_cm": [1670, 1671, 3473, 3592, 3595], "bonded_neighbours_Å": {"N113": "H114 1.01, H115 1.01, H116 1.01", "H114": "N113 1.01"}, "bader_charges_e": {"N113": -1.05, "H114": 0.35}, "homo_lumo_gap_eV": {"r²SCAN+rVV10": 6.23, "HSE06-D3(BJ)": 6.76}}, {"state": "the adsorbed complex", "is": "a minimum off the path, the lowest that was found with the gas whole, which may lie at another site", "energy_eV": -1.76, "lengths_Å": {"N113–H114": 1.01, "N113–Ga2": 2.03, "H116–N14": 1.79}, "stiff_vibrations_per_cm": [1613, 1659, 2749, 3497, 3569], "bonded_neighbours_Å": {"Ga2": "N6 1.84, N22 1.93, N23 1.93, N113 2.03", "N14": "Ga10 1.81, Ga18 1.90, Ga19 1.90", "N113": "H114 1.01, H115 1.01, H116 1.06, Ga2 2.03", "H114": "N113 1.01", "H116": "N113 1.06"}, "bader_charges_e": {"Ga2": 1.68, "N14": -1.61, "N113": -1.2, "H114": 0.4, "H116": 0.5, "sum over the atoms from the gas": 0.11}, "gap_eV": {"r²SCAN+rVV10": 2.63, "HSE06-D3(BJ)": 3.46}, "dipole_e_Å": 0.6}, {"state": "the path's start", "is": "a minimum", "energy_eV": -1.63, "lengths_Å": {"N113–Ga2": 2.06, "H114–N6": 3.25, "N113–H114": 1.02}}, {"state": "the saddle", "is": "a saddle", "energy_eV": -0.83, "lengths_Å": {"N113–Ga2": 1.97, "H114–N6": 1.39, "N113–H114": 1.28}, "angles_deg": {"H114–N113–Ga2": 72, "N113–H114–N6": 137}, "imaginary_wavenumber_per_cm": 1403, "stiff_vibrations_per_cm": [1503, 1522, 1724, 3488, 3586], "bonded_neighbours_Å": {"Ga2": "N22 1.90, N23 1.90, N6 1.92, N113 1.97, H114 1.99", "N6": "Ga26 1.86, Ga27 1.86, Ga2 1.92", "N113": "H116 1.01, H115 1.01, H114 1.28, Ga2 1.97", "H114": "N113 1.28, Ga2 1.99"}, "bader_charges_e": {"Ga2": 1.7, "N6": -1.65, "N113": -1.25, "H114": 0.5, "sum over the atoms from the gas": 0.02}, "gap_eV": {"r²SCAN+rVV10": 2.69, "HSE06-D3(BJ)": 3.54}, "dipole_e_Å": 0.43}, {"state": "the path's end", "is": "a minimum", "energy_eV": -2.53, "lengths_Å": {"N113–Ga2": 2.01, "H114–N6": 1.02, "N113–H114": 3.06}, "stiff_vibrations_per_cm": [1557, 3442, 3478, 3549], "bonded_neighbours_Å": {"Ga2": "N22 1.90, N6 1.93, N23 1.94, N113 2.01", "N6": "H114 1.02, Ga27 1.92, Ga2 1.93, Ga26 1.94", "N113": "H115 1.02, H116 1.02, Ga2 2.01, Ga1 2.10", "H114": "N6 1.02"}, "bader_charges_e": {"Ga2": 1.7, "N6": -1.49, "N113": -1.28, "H114": 0.36, "sum over the atoms from the gas": -0.14}, "gap_eV": {"r²SCAN+rVV10": 2.64, "HSE06-D3(BJ)": 3.46}, "dipole_e_Å": 0.53, "other_bonds_since_the_reactants": "Ga1–N113 formed"}]}, "structures": {"about": "Positions in Å of the reacting groups and the atoms that hold them, with the vacuum along +z. The slab is periodic in its plane, so two bonded atoms may be printed a cell apart. The minima and saddles are r²SCAN+rVV10's.", "the path's start": "Ga1 1.55 2.64 13.76; Ga2 4.62 2.58 13.99; N6 4.62 4.42 14.11; N22 3.10 1.86 13.07; N23 6.14 1.86 13.07; Ga26 3.10 4.95 13.18; Ga27 6.14 4.95 13.18; N113 4.62 1.67 15.83; H114 4.63 2.33 16.60; H115 5.42 1.03 15.90; H116 3.81 1.05 15.91", "the saddle": "Ga1 1.55 2.63 13.78; Ga2 4.62 2.50 13.98; N6 4.62 4.41 14.06; N22 3.09 1.86 13.06; N23 6.16 1.86 13.06; Ga26 3.09 4.96 13.16; Ga27 6.16 4.96 13.16; N113 4.63 2.77 15.93; H114 4.62 3.92 15.36; H115 5.45 2.52 16.46; H116 3.81 2.52 16.47", "the path's end": "Ga1 1.69 2.56 14.05; Ga2 4.47 2.43 14.04; N6 4.61 4.35 14.02; N22 3.07 1.87 12.89; N23 6.10 1.89 13.15; Ga26 3.02 4.95 13.09; Ga27 6.19 4.96 13.13; N113 3.13 2.08 15.50; H114 4.57 4.72 14.97; H115 3.13 2.63 16.36; H116 3.12 1.09 15.77"}, "run_times": ["relaxations with the learned potential PET-MAD and D3(BJ) (112 atoms): 26 s on 8 vCPUs (AMD EPYC).", "search for the step's paths with the learned potential PET-MAD and D3(BJ) (116 atoms): 2,853 s on 16 vCPUs (AMD EPYC).", "r²SCAN+rVV10 relaxation in our DFT code, with the learned potential PET-MAD choosing the steps, 3 runs (112 to 116 atoms): 87 to 128 s each on 16 vCPUs (Intel Xeon).", "r²SCAN+rVV10 single point in our DFT code, with a search for lower electronic states, 6 runs (112 to 116 atoms): 89 to 167 s each on 16 vCPUs (AMD EPYC, Intel Xeon).", "r²SCAN+rVV10 relaxation of a molecule in our DFT code, with the learned potential PET-MAD choosing the steps (4 atoms): 12 s on 8 vCPUs (AMD EPYC).", "r²SCAN+rVV10 single point of a molecule in our DFT code, with a search for lower electronic states (4 atoms): 13 s on 8 vCPUs (AMD EPYC).", "r²SCAN+rVV10 search for saddles and their ends in our DFT code, with the learned potential PET-MAD choosing the steps (116 atoms): 734 s on 16 vCPUs (Intel Xeon).", "rev-vdW-DF2 single point of a molecule in our DFT code, with a search for lower electronic states (4 atoms): 10 s on 8 vCPUs (AMD EPYC).", "RPBE single point of a molecule in our DFT code, with a search for lower electronic states (4 atoms): 6 s on 8 vCPUs (AMD EPYC).", "HSE06-D3(BJ) single point of a molecule in our DFT code, with a search for lower electronic states (4 atoms): 11 s on 8 vCPUs (AMD EPYC).", "ωB97M-V single point of a molecule in our DFT code, with a search for lower electronic states (4 atoms): 32 s on 8 vCPUs (AMD EPYC).", "rev-vdW-DF2 single point in our DFT code, with a search for lower electronic states (112 atoms): 130 s on 16 vCPUs (Intel Xeon).", "RPBE single point in our DFT code, with a search for lower electronic states (112 atoms): 67 s on 16 vCPUs (AMD EPYC).", "HSE06-D3(BJ) single point in our DFT code, with a search for lower electronic states (112 atoms): 583 s on 16 vCPUs (AMD EPYC).", "ωB97M-V single point in our DFT code, with a search for lower electronic states (112 atoms): 1,931 s on 16 vCPUs (AMD EPYC).", "rev-vdW-DF2 single points on 3 structures in our DFT code, with a search for lower electronic states (116 atoms): 241 s on 16 vCPUs (AMD EPYC).", "RPBE single points on 3 structures in our DFT code, with a search for lower electronic states (116 atoms): 350 s on 16 vCPUs (Intel Xeon).", "HSE06-D3(BJ) single points on 3 structures in our DFT code, with a search for lower electronic states (116 atoms): 3,234 s on 16 vCPUs (Intel Xeon).", "ωB97M-V single points on 3 structures in our DFT code, with a search for lower electronic states (116 atoms): 10,380 s on 16 vCPUs (Intel Xeon).", "r²SCAN+rVV10 force constants by finite differences in our DFT code, 4 runs (112 to 116 atoms): 655 to 1,788 s each on 16 vCPUs (AMD EPYC, Intel Xeon).", "r²SCAN+rVV10 force constants by finite differences in our DFT code (4 atoms): 40 s on 8 vCPUs (AMD EPYC)."]}